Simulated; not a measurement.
{"step": "H2* → 2 H*", "face": "tetragonal MoSi₂(110)", "about": "Part of a network of reactions for the thermal atomic layer deposition of MoSi2 on itself. The slab was cut from the crystal at rev-vdW-DF2's lattice (a = 3.215, c = 7.867 Å), and is 6.8 Å thick, with its lowest 50% of atoms held and Mo and Si outermost. In rev-vdW-DF2 its surface energy is 8% above that of the lowest face that was tried, (112), at chemical potentials midway between those of the film's equilibria with its two neighbouring solids. In rev-vdW-DF2's tests of this slab with Cl, CO and an adatom, a finer k-mesh than the energies' moved an energy of adsorption by up to 0.005 eV (0.2%), a wider cell (where the site was the same) by 0.007 eV (0.3%), and more held layers by 0.04 eV (2.1%), where the percentages are of those energies' mean size. The film is taken to be this form of the crystal, though it may grow in another, or be amorphous.", "method": "Plane-wave PAW DFT in our DFT code. rev-vdW-DF2 made the structures and vibrations, from starts that learned potentials proposed, and r²SCAN+rVV10, optB88-vdW and RPBE are single points on those structures. optB88-vdW is close kin to rev-vdW-DF2, so their agreement shows little, and RPBE has no dispersion, so it binds large fragments too weakly. A star marks what is adsorbed. Each fragment is alone in its cell on a clean face, where a film that grows is crowded and rough. Energies are electronic, with no zero-point energy unless they say so. The slab is Mo28Si56, with its lowest 42 atoms held, in a cell of 1.25 nm² by 22.5 Å, with a dipole correction. Its k-mesh is 2×2 shifted for structures and 3×3 for energies, which are extrapolated from a Gaussian smearing of 0.2 eV. Each energy had a search for lower electronic states. rev-vdW-DF2's also tested for a magnet, and the other methods have spin only where it found one. Wavenumbers are with the slab held still, so by the reduced mass the stretch of a bond to one of its atoms is too low, by up to about half where that atom is much the lighter. Reactants and products are each at their lowest found, and apart, from runs that aren't among those timed here. For a metal complex that any cycle doses, a whole silane, H2, O2, O3 and N2O, that is only among the forms in which it lands from the gas. Free molecules and solids were relaxed in rev-vdW-DF2 too, in cells and meshes of their own, and each method has one cutoff for them and the slab. Atoms count as bonded within 1.22 times the sum of their covalent radii plus 0.1 Å, and hollows of different stacking aren't told apart.", "search": "The learned potential PET-MAD began 18 scans and 40 guesses with the bonds half made, and refined the lowest, which it also tried at 24 other places. Another learned potential climbed from 32 copies of the lowest tops. DFT tried 2 of the lowest paths, and a lower one may exist. Moves between sites and conformers are taken to be faster than the step. One calculator jumped between all these structures, which is the likely cause of any warning on its trajectory's energy.", "known_errors": ["Against 15 barriers of small molecules on Ru, Rh, Ir and NiAl, derived from measurements (three are those of functionals that match molecular beams, one of them RPBE), the mean absolute error was 0.41 eV (46% of the mean size) in rev-vdW-DF2, 0.50 (55%) in r²SCAN+rVV10, 0.35 (39%) in optB88-vdW and 0.16 (18%) in RPBE. On average rev-vdW-DF2 put the 7 from the gas 0.56 eV (77%) too low, the 5 splittings on the surface 0.29 eV (31%) too low and the 3 recombinations 0.28 eV (22%) too high. In rev-vdW-DF2, 29 differences between them of over 0.2 eV (0.87 on average) were 58% off, and 86% had the right sign. So rev-vdW-DF2 missed our pass mark (0.2 eV and 25%, with differences under 50% off and 85% right in sign). RPBE met it. Trends between faces are barely tested. No measured case had a halogen, a precursor or a large ligand, or was on Mo or a silicide.", "A random 162 steps were searched again on PET-MAD alone, about three times as hard and from another seed. In rev-vdW-DF2 its top was over 0.1 eV lower (about 14% of a typical barrier) in 24, and that much higher in 11. Only 10 of the lower ones were converged saddles that lead to the products, and those were at most 0.5 eV lower.", "As a test of the program alone, VASP made r²SCAN+rVV10 single points on the same structures for 1099 steps of smaller fragments without spin. Its barriers differed from our DFT code's by a mean 0.004 eV (0.6% of their mean size), and by at most 0.03."], "outcome": "The top is a saddle that was converged on DFT's forces, with a negative curvature along its mode. DFT relaxations from its two sides gave the structures before and after it. Those could stop at 0.05 eV/Å, so either may be a shelf and no true minimum.", "top_above_the_reactants_eV": {"rev-vdW-DF2": 0.29, "r²SCAN+rVV10": 0.31, "optB88-vdW": 0.32, "RPBE": 0.31, "range": "0.03 eV, 10% of their mean size (0.03 eV without RPBE)"}, "top_above_the_free_molecule_eV": {"rev-vdW-DF2": -0.32, "r²SCAN+rVV10": -0.38, "optB88-vdW": -0.23, "RPBE": -0.07, "range": "0.31 eV, 124% of their mean size (0.15 eV without RPBE)", "signs": "agree"}, "reaction_energy_eV": {"rev-vdW-DF2": 0.14, "r²SCAN+rVV10": 0.21, "optB88-vdW": 0.1, "RPBE": 0.2, "range": "0.11 eV, 68% of their mean size (0.11 eV without RPBE)", "signs": "agree"}, "rates": {"about": "By transition-state theory, at kT/h over the highest in free energy of the top and the two sides, with no tunnelling, diffusion or count of equivalent paths. Where two fragments meet, a constant is per site, and is to be multiplied by both coverages. The adsorbate's atoms vibrate harmonically on a rigid slab, with imaginary modes and those under 50 cm⁻¹ raised to that, which understates the entropy of what is loosely bound.", "°C": [200, 300, 400], "forward": {"rev-vdW-DF2_zero_point_change_to_the_top_eV": -0.1, "rev-vdW-DF2_prefactor_over_the_top_at_300_°C_per_s": "5.4e+12", "log10_rate_constant_per_s": {"rev-vdW-DF2": [10.7, 11.1, 11.4], "r²SCAN+rVV10": [10.4, 10.9, 11.2], "optB88-vdW": [10.4, 10.8, 11.2], "RPBE": [10.5, 10.9, 11.2], "range": [0.3, 0.3, 0.2], "range_without_RPBE": [0.3, 0.3, 0.2]}}, "backward": {"rev-vdW-DF2_zero_point_change_to_the_top_eV": 0.0, "rev-vdW-DF2_prefactor_over_the_top_at_300_°C_per_s": "3.9e+12", "log10_rate_constant_per_s": {"rev-vdW-DF2": [11.0, 11.3, 11.5], "r²SCAN+rVV10": [11.5, 11.7, 11.8], "optB88-vdW": [10.2, 10.7, 11.0], "RPBE": [11.4, 11.6, 11.7], "range": [1.3, 1.0, 0.8], "range_without_RPBE": [1.3, 1.0, 0.8]}}, "from_the_gas": {"about": "Of an ideal gas that is trapped at every collision, and then either leaves or takes this step, on 15 sites a nm².", "collisions_per_site_and_s_at_10_Pa": [57000.0, 52000.0, 48000.0], "log10_chance_per_collision": {"rev-vdW-DF2": [0.0, 0.0, 0.0], "r²SCAN+rVV10": [0.0, 0.0, 0.0], "optB88-vdW": [0.0, -0.1, -0.1], "RPBE": [-0.7, -0.8, -0.9], "range": [0.7, 0.8, 0.9], "range_without_RPBE": [0.0, 0.1, 0.1]}}}, "in_rev-vdW-DF2": {"apart": {"H2*": "H to 1 Mo (×2)", "H*": "H to 1 Mo"}, "along_the_path": {"before": {"eV_against_the_top_on_the_structures_mesh": -0.29, "parting_H1–H2_Å": 0.85, "bonded": "H to 1 Mo (×2)"}, "top": {"eV_against_the_top_on_the_structures_mesh": 0.0, "parting_H1–H2_Å": 1.38, "bonded": "H to 1 Mo (×2)"}, "after": {"eV_against_the_top_on_the_structures_mesh": -0.08, "parting_H1–H2_Å": 2.05, "bonded": "H to 1 Mo and 1 Si; H to 1 Mo"}}, "at_the_top": {"bonds_to_the_slab_Å": {"H1–Mo(s)": [1.76], "H2–Mo(s)": [1.76]}, "bader_charge_e": -0.43, "bader_charges_e": {"H1": -0.22, "H2": -0.21}, "work_function_eV": {"clean": 4.45, "with_it": 4.51}, "d_band_centre_of_the_bonded_atoms_when_clean_eV": -0.11, "largest_move_of_a_slab_atom_Å": 0.07, "wavenumbers_cm-1": "779i 309 336 446 1654 1761", "structure_Å": "H1 0.00 0.00 1.35; H2 0.87 1.03 1.67; Mo(s) 0.63 0.85 -0.06"}}, "run_times": ["a search for a fragment's poses with the learned potential PET-MAD (86 atoms): 296 s on 16 vCPUs (AMD EPYC).", "a search for a step's saddles with the learned potential PET-MAD (86 atoms): 952 s on 16 vCPUs (AMD EPYC).", "rev-vdW-DF2 search for a saddle and its ends in our DFT code, with the learned potential PET-MAD choosing the steps, 2 runs (86 atoms): 548 to 797 s each on 16 vCPUs (Intel Xeon).", "rev-vdW-DF2 relaxation of a slab in our DFT code (84 atoms): 23 s on 16 vCPUs (AMD EPYC).", "rev-vdW-DF2 single point on a slab in our DFT code, with a search for lower electronic states, 3 runs (84 to 86 atoms): 35 to 446 s each on 16 vCPUs (AMD EPYC, Intel Xeon).", "r²SCAN+rVV10 single point on a slab in our DFT code, with a search for lower electronic states, 2 runs (84 to 86 atoms): 222 to 251 s each on 16 vCPUs (Intel Xeon).", "optB88-vdW single point on a slab in our DFT code, with a search for lower electronic states, 2 runs (84 to 86 atoms): 45 to 63 s each on 16 vCPUs (AMD EPYC, Intel Xeon).", "RPBE single point on a slab in our DFT code, with a search for lower electronic states, 2 runs (84 to 86 atoms): 60 to 101 s each on 16 vCPUs (AMD EPYC, Intel Xeon).", "searches for saddles and their ends with a learned potential, and not DFT (86 atoms): 12 s on one shared H100.", "rev-vdW-DF2 force constants of an adsorbate by finite differences in our DFT code (86 atoms): 263 s on 16 vCPUs (Intel Xeon)."]}